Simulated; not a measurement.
{"what": "The passage of one Ir atom through graphene with a four-atom hole (one C and its three neighbours).", "series": ["Metals through graphene with a four-atom hole (one C and its three neighbours) (the metal changes)", "Ir through openings in graphene (the opening changes)"], "method": "Plane-wave PAW DFT in our DFT code, with a smooth cutoff about 570 eV, Gaussian smearing of 0.05 eV, a dipole correction and a search for lower electronic states at each minimum and top. Structures, and every value that names no other method, are from r²SCAN+rVV10 on a shifted 2×2 k-mesh, at its own lattice constant. The values of HSE06+rVV10, rev-vdW-DF2, RPBE are single points at those structures, and not their own minima or saddles. HSE06's rVV10 has our DFT code's own fitted damping. RPBE has no dispersion. Each value under energies includes the change that r²SCAN+rVV10 gave on a shifted 4×4 k-mesh. The periodic cell is neutral, with one guest, and the sheet free-standing, with no substrate, metal film or field. Energies are static, with no zero-point or thermal terms, and with collinear spin and no spin–orbit coupling.", "search": "The learned potential PET-MAD-S 1.6 proposed the structures: it dropped the atom on up to ten spots of each face (or of one, where they're alike) and put it at 16 random places in the sheet, all within 3.0 Å of the defect's middle. The minima and tops given here were then relaxed in r²SCAN+rVV10, with every atom free and the cell fixed, the tops by a climbing elastic band. The atom was also dropped into the widest channel in r²SCAN+rVV10 itself. The path is the lowest over all those hops, which may be joined through copies by symmetry. Hops that looked far lower than the highest weren't climbed. No path was tried on which the atom stays behind in place of one of the sheet's, so a lower route may exist. The landings and the path were chosen on the coarser k-mesh. In choosing the deepest minimum, one more within 0.15 eV of the lowest was also compared on the finer one.", "lab_check": "The barriers are unchecked, as we found no measured one for a metal's passage through a known opening. Against related measurements, mostly on supported sheets or bulk crystals, r²SCAN+rVV10 missed two of our marks. Taking a top under the free atom's energy plus 0.3 eV as passable, it gave 4 of 5 reported outcomes (3 of them inferred with DFT's help), but not the only one that was blocked, Au at bilayer silica. For K on graphene it gave a binding 46% (0.46 eV) stronger, and a height just over 7% lower, than those on graphite, against marks of 25% and 7%. It met our marks on 6 bond lengths in graphene's holes (1.2% off on average; 4 are EXAFS fits of N-doped carbon powders) and on adatoms' sites and magnetism (5 of 6 right, but not Co's site).", "known_errors": "The search can miss a lower path or minimum. A second one, with other random starts and twice the effort, moved 5 of 58 random cases' barriers by over 0.1 eV: one down by 0.4 eV (53%), and four up by 8 to 14%. Another learned potential led DFT to a barrier over 0.1 eV lower in 2 of 27 (by 4 to 5%), and to such a deeper minimum in 1 of 28 (by 7% of its binding). Cells about twice as large moved 10 barriers by 0.05 eV on average (1.5% of their mean, but 45% of the smallest), and their binding energies by up to 7%, though the cases that depend most on the k-mesh weren't among them. In 4 cases VASP, on the same structures, differed by up to 0.02 eV in the barrier (at most 8%) and up to 0.13 eV in the binding energy (29% of that one).", "definitions": "A minimum counts if the guest has pulled none of the sheet's atoms from its place and lies within 3.8 Å of the defect's axis, or else only where no other was found. A landing is the lowest such one that an atom dropped from that side relaxed into, which can lie within the sheet, or at which the proposed paths stopped at over 0.5 Å from the middle on that side, if the way from there has the same top. A barrier is the path's top over that landing, so it leaves out the energy to get away again afterwards. The binding energy is the free atom's and the empty sheet's, less that of the deepest minimum that counts, which needn't lie on the path. A height is over the sheet's middle plane, as that lies about the atom. The solid metal is fcc Ir.", "empty_sheet": {"cell": "C68", "unstrained_lattice_constant_A": 2.455, "faces_are_alike": true, "widest_straight_channel_radius_to_the_nuclei_A": 2.25, "buckling_A": 0.0, "cell_moment_muB": {"r²SCAN+rVV10": 1.0, "HSE06+rVV10": 1.0, "rev-vdW-DF2": 0.0, "RPBE": 0.0}, "about_the_moments": "On the finer k-mesh r²SCAN+rVV10 gives the cell 1.22 μB, so these moments, and the splitting of any levels, come partly from the coarser one.", "work_function_of_the_upper_face_eV": 4.84, "about": "This is the lowest form that was found from starts near the plain cut. One whose atoms have hopped to other sites could be lower.", "largest_move_as_the_opening_relaxed_A": 0.43}, "free_atom_moment_muB": {"r²SCAN+rVV10": 3.0, "HSE06+rVV10": 3.0, "rev-vdW-DF2": 3.0, "RPBE": 3.0}, "outcome": "From above the atom relaxes as far as it does from below, so no barrier was found on the way in. What holds it back is the depth of its minimum. In r²SCAN+rVV10 the opening holds the atom 5.6 eV more tightly than the perfect sheet does, so getting away costs more than passing.", "energies": {"barrier_from_above_eV": {"r²SCAN+rVV10": 0.0}, "binding_energy_eV": {"r²SCAN+rVV10": 6.83, "HSE06+rVV10": 6.68, "rev-vdW-DF2": 6.75, "RPBE": 5.37}, "deepest_minimum_over_the_solid_metal_eV": {"r²SCAN+rVV10": 0.75}, "deepest_minimum_over_an_adatom_on_the_perfect_sheet_eV": {"r²SCAN+rVV10": -5.64, "HSE06+rVV10": -5.5, "rev-vdW-DF2": -5.25, "RPBE": -4.72}}, "agreement": {"binding_energy": "The 4 functionals span 1.46 eV (21% of r²SCAN+rVV10's value), and agree on the sign."}, "landing_from_above": {"height_A": -0.0, "nearest_neighbours_A": {"C": [2.02, 2.02, 2.22, 2.24]}, "guest_hirshfeld_moment_muB": 0.0, "guest_bader_charge_e": 0.55, "sheet_bonds_opened": ["C–C from 1.74 to 2.47 Å", "C–C from 1.73 to 2.47 Å"], "largest_move_of_a_sheet_atom_A": 0.65, "cell_moment_muB": {"r²SCAN+rVV10": 0.0, "HSE06+rVV10": 0.0, "rev-vdW-DF2": 0.0, "RPBE": 0.0}, "about_the_moments": "On the finer k-mesh r²SCAN+rVV10 gives the cell 0.49 μB, so these moments, and the splitting of any levels, come partly from the coarser one.", "work_function_of_the_upper_face_eV": 4.87}, "structures": {"about": "Cartesian positions in Å, from r²SCAN+rVV10, of the guest and of 24 of the sheet's atoms about its way.", "cell": [[14.728, 0.0, 0.0], [-7.364, 12.755, 0.0], [0.0, 0.0, 14.0]], "empty": ["C -0.87 2.08 0.00", "C -1.16 3.49 0.00", "C 1.37 -1.79 0.00", "C 2.44 -2.75 0.00", "C 2.23 -0.29 0.00", "C 3.61 -0.74 0.00", "C 0.87 2.08 0.00", "C 2.08 1.20 0.00", "C 0.00 4.28 0.00", "C 1.16 3.49 0.00", "C 3.71 -2.14 0.00", "C 4.84 -0.02 0.00", "C 3.50 2.02 0.00", "C 2.41 4.20 0.00", "C 3.61 3.46 0.00", "C -3.61 -0.74 0.00", "C -3.71 -2.14 0.00", "C -2.44 -2.76 0.00", "C -2.24 -0.28 0.00", "C -3.50 2.02 0.00", "C -2.09 1.21 0.00", "C 0.00 -4.04 0.00", "C -1.37 -1.79 0.00", "C 0.00 -2.41 0.00"], "landing_from_above": ["Ir 0.46 0.28 0.00", "C -1.08 1.88 -0.01", "C -1.16 3.35 0.00", "C 1.08 -1.87 0.00", "C 2.32 -2.68 0.00", "C 2.48 0.16 0.01", "C 3.64 -0.64 0.01", "C 1.38 2.07 0.01", "C 2.65 1.53 0.02", "C 0.02 4.16 0.00", "C 1.27 3.48 0.01", "C 3.61 -2.06 0.01", "C 4.91 0.04 0.02", "C 3.83 2.21 0.02", "C 2.49 4.24 0.01", "C 3.77 3.61 0.02", "C -3.71 -0.81 -0.01", "C -3.82 -2.20 -0.01", "C -2.56 -2.80 -0.01", "C -2.37 -0.36 -0.01", "C -3.57 1.97 -0.01", "C -2.29 1.14 -0.01", "C -0.08 -4.08 -0.01", "C -1.50 -1.87 -0.01", "C -0.16 -2.56 -0.01"]}, "run_times": ["relaxation with r²SCAN+rVV10 in our DFT code (2 atoms): 4 s on 8 vCPUs (AMD EPYC).", "starting structures, relaxed by the learned potential PET-MAD-S 1.6 (68 atoms): 57 s on 4 vCPUs (AMD EPYC).", "r²SCAN+rVV10 relaxations in our DFT code, with searches for lower electronic states, 23 runs (68 to 69 atoms): 73 to 591 s each on 16 vCPUs (AMD EPYC).", "a search for resting places and paths, by the learned potential PET-MAD-S 1.6 (69 atoms): 80 s on 8 vCPUs (Intel Xeon).", "single points in our DFT code, with searches for lower electronic states, by r²SCAN+rVV10, rev-vdW-DF2, RPBE, 4 runs (1 to 69 atoms): 139 to 1,708 s each on 16 vCPUs (AMD EPYC, Intel Xeon Platinum 8259CL).", "HSE06+rVV10 single point in our DFT code, started from r²SCAN+rVV10's, with searches for lower electronic states, 3 runs (1 to 69 atoms): 32 to 68 s each on one H200.", "r²SCAN+rVV10 relaxation of the solid metal in our DFT code (1 atoms): 9 s on 8 vCPUs (AMD EPYC)."]}